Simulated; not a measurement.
{"formula": "GdN", "space_group": "Fm-3m", "property": "optical response and colour of a metal", "method": {"name": "r²SCAN", "program": "dft", "known_error": "In our tests on 21 metals, its reflectance near 633 nm missed the measured one by 4 percentage points in the median, but by 19 to 28 in copper, TiN and AuAl₂, and in an earlier test by 38 in VN."}, "notes": ["The spectrum is that of independent particles, without local fields or spin–orbit coupling. The free electrons' damping isn't calculated, but taken as 0.1 eV. The transitions between bands are smeared by 0.1 eV, and their lifetimes, which would smooth peaks and dips, are left out.", "A reflectance is a flat surface's at normal incidence, and the colour is that of its mirror reflection in daylight. They and ε are means over polarisations. The film is free-standing and has that mean ε, and the sunlight is AM1.5G. The sphere is far smaller than the wavelength, and a value for a range is a mean over photon energy.", "These are the figures of the magnetic order that is given, and can change much with that order. The plasma energy and colour can be far off if the moments are false. r²SCAN misplaces the f levels of Gd, so the transitions from or to them are unreliable.", "The remaining notes are on the crystal's structure and ground state.", "r²SCAN can choose the wrong magnetic order in a metal."], "caution": "Some of these results are doubtful; see the notes after them.", "values": {"unscreened_plasma_energy_of_free_electrons_eV": null, "lowest_plasmon_eV": null, "interband_onset_eV": null, "reflectance_percent": {"450 nm": 25, "550 nm": 27, "633 nm": 28, "650 nm": 28}, "permittivity_at_633_nm": {"ε1": 7.1, "ε2": 5.5}, "interband_ε2": {"0.5 eV": 6.9, "0.75 eV": 6.7, "1 eV": 5.6, "1.25 eV": 4.9, "1.5 eV": 5.6, "2 eV": 5.5, "3 eV": 4.8, "5 eV": 5.3}, "colour_CIELAB": {"L*": 59, "a*": 0, "b*": 2, "C*": 2}, "sunlight_absorbed_by_an_opaque_piece_percent": 72, "daylight_through_a_10_nm_film_percent": 56, "absorption_of_a_small_sphere_in_water_um2_per_um3": {"400 to 700 nm": 11, "700 to 1350 nm": 4.7}, "mean_interband_ε2_from_800_to_2500_nm": 5.9}, "structure": {"cell": {"a": 4.974}, "sites": [["Gd", "4a", 0, 0, 0], ["N", "4b", 0.5, 0.5, 0.5]], "relaxed_in": "r²SCAN", "starting_structure": "a measured one from the Crystallography Open Database"}, "measured": ["The measured least direct gap is 0.9 eV, in the ferromagnetic state, at 6 K, by optical transmission, on a film (Trodahl et al., arXiv:0705.2912, 2007).", "A measured gap includes the effects of vibrations and of spin–orbit coupling, which usually narrow it, and an optical one is lower again by the exciton's binding. Where the gap is indirect, a value that isn't said to be direct or indirect may be the lowest direct gap."], "ground_state": {"method": "r²SCAN", "program": "dft", "energy_above_hull_meV_per_atom": 0, "magnetic_order": "ferromagnetic"}, "notes_on_the_results": {"notes": ["In this method it is a semimetal, whose few free carriers depend on how the Fermi level is smeared. Their plasma energy comes out about 1.1 eV, which is too rough to count as a value, and the plasmon gets none either.", "Up to 8 eV, the mean ε₂ of the transitions between bands has local peaks of 7.3 at 0.6 eV and 5.7 at 1.7 eV. It is already over 1 at 0.3 eV, the lowest energy that is looked at, so no onset is given.", "The absorption of a small sphere of it in water has no strong, clear peak between 0.5 and 5 eV, but rises to 25 μm² per μm³ by 5 eV. The sphere's plasmon needs ε₁ near −3.5 and a small ε₂.", "The remaining notes are on the crystal's structure and ground state.", "The gap depends on the magnetic order: on the k-points of the final runs in r²SCAN, an order with opposed spins at +10.4 meV per Gd has a gap of about 0.4 eV, where the given order has none.", "The ground state's bands, in r²SCAN, touch or overlap only slightly, and that functional can close a real gap."]}, "run_times": {"this_property": ["r²SCAN single point with independent-particle optics (2 atoms, 8,192 k-points, 23 empty bands, spin-polarised): 5.5 min on 4 vCPUs (AMD EPYC)."]}}